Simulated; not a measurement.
{"material": "amorphous Al₀.₈Hf₀.₂O₁.₆ on GaN", "family": "amorphous insulators on GaN and silicon carbide", "design": {"channel": "GaN", "host": "Al", "guest": "Hf", "share": 0.2, "nitrogen": 0}, "what": "one cell of amorphous Al₀.₈Hf₀.₂O₁.₆", "formula": "Al36Hf9O72", "method": "Quenched from the melt with the learned potential PET-MAD, which also gave the vibrations, and relaxed with its cell in r²SCAN (our DFT code). The gap with vibrations is from one snapshot, so its difference from the gap at rest is noisy. A gap is at Γ. It passes over one filled level for every 20 anions, and up to as many empty ones that are spread over fewer than ten atoms. Our DFT code is version 0.2.0, and VASP is version 6.6.1, in our patched build r10. PET-MAD gives forces in two ways, as the gradient of its energy and by a quicker direct prediction, which needn't agree with it. This cell was quenched with the gradient, and the glasses in the method's own check against measurements with the direct forces. The optical permittivity is from r²SCAN in VASP.", "check_against_measurements": {"summary": "Barriers for holes were compared with 18 photoemission values from three groups, mostly of simple oxides on GaN. A change of insulator within one group's values was 0.63 eV off, against 1.03 eV for predicting no change, but among the metal oxides alone it was hardly better than predicting no change. Barriers for electrons failed the same check (1.6 eV off, no better than no change), and oxynitrides, the interface's own dipole and the other properties are unchecked.", "properties": {"barrier for holes": {"bar": "missed, with an error in a change of 0.63 eV, where 0.5 was allowed and predicting no change gives 1.03", "least_change_taken_as_resolved": "0.65 eV"}}, "failed": {"barrier for electrons": "an error in a change of 1.63 eV, against a bar of 0.50 and 1.60 for predicting no change"}}, "known_limit": "Against 12 measured cases on GaN and SiC, ten of this method's conduction edges were within about 0.8 eV, as often high as low. MgO's was about 3 eV too low, and that of an oxide of Al and Ti 1.5 eV too high. So a change in the barrier for electrons between insulators was no better than predicting none.", "caveats": ["By our own rule, a cell is partly crystallised if its cations' strongest Bragg peak is over half a perfect crystal's. Glassy ones have 0.15 to 0.4 of it, and some lie between.", "The hybrid's gaps of these glasses can miss those of real films by about 2 eV either way. Silica's is 9.9 eV against a measured 8.9 (Afanas'ev and Stesmans, 2000), and MgO's barriers on GaN are 2.3 eV for holes and 0.1 for electrons, against a measured 1.2 and 2.8 (Supardan and colleagues, 2019)."], "quench_ps": 13.8, "partly_crystallised": false, "density_g_cm3": 4.587, "optical_permittivity_zz": 3.053, "gap_ev": {"r2scan": 4.734, "hse06": 5.803, "dielectric_dependent_pbe0": 7.321, "dielectric_dependent_pbe0_with_vibrations": 7.048}, "cations": {"Al": {"anions_around": 4.583, "median_bond_angstrom": 1.822}, "Hf": {"anions_around": 6.556, "median_bond_angstrom": 2.094}}, "largest_force_left_ev_angstrom": 0.025, "structure_from_learned_potential": {"lattice_angstrom": [[11.145, 0.0, 0.0], [0.0, 11.145, 0.0], [0.0, 0.0, 11.145]], "sites_fractional": [["O", 0.4598, 0.8752, 0.2127], ["O", 0.2553, 0.3127, 0.5734], ["O", 0.7921, 0.3144, 0.5493], ["O", 0.6967, 0.264, 0.1114], ["Al", 0.2619, 0.1557, 0.6423], ["O", 0.6795, 0.6316, 0.8983], ["O", 0.8128, 0.151, 0.3238], ["Al", 0.2662, 0.6805, 0.4577], ["Al", 0.5126, 0.2208, 0.7746], ["Al", 0.5275, 0.5699, 0.4131], ["O", 0.8823, 0.7294, 0.0008], ["Al", 0.1557, 0.9672, 0.4323], ["Al", 0.3, 0.3409, 0.1495], ["O", 0.1913, 0.2117, 0.7768], ["Al", 0.7572, 0.7655, 0.3422], ["O", 0.4616, 0.3181, 0.16], ["Al", 0.9555, 0.1167, 0.3868], ["Al", 0.8072, 0.717, 0.8577], ["Al", 0.0749, 0.1744, 0.1306], ["Al", 0.5828, 0.6154, 0.7731], ["O", 0.2318, 0.4653, 0.217], ["O", 0.6609, 0.2383, 0.7015], ["O", 0.594, 0.1576, 0.8993], ["O", 0.6204, 0.7526, 0.6982], ["Al", 0.5228, 0.863, 0.7492], ["Al", 0.117, 0.3621, 0.7832], ["O", 0.583, 0.2585, 0.4158], ["O", 0.2366, 0.7969, 0.7558], ["O", 0.5157, 0.4771, 0.2862], ["O", 0.5541, 0.4373, 0.9615], ["O", 0.2595, 0.815, 0.0907], ["Al", 0.5076, 0.4846, 0.1187], ["O", 0.956, 0.3488, 0.7139], ["Hf", 0.9489, 0.9062, 0.0094], ["Hf", 0.4056, 0.9189, 0.0286], ["O", 0.0435, 0.9192, 0.8687], ["Al", 0.1068, 0.5282, 0.2892], ["Al", 0.4773, 0.7293, 0.2548], ["O", 0.3999, 0.2547, 0.904], ["O", 0.4461, 0.8403, 0.878], ["O", 0.1714, 0.6589, 0.3395], ["O", 0.1873, 0.6348, 0.94], ["O", 0.0009, 0.9735, 0.4226], ["O", 0.2754, 0.4292, 0.7807], ["O", 0.0748, 0.0208, 0.0927], ["Al", 0.8172, 0.2686, 0.2079], ["Hf", 0.1644, 0.2712, 0.4199], ["O", 0.5878, 0.9735, 0.0245], ["O", 0.2786, 0.0231, 0.9283], ["O", 0.8367, 0.4406, 0.9388], ["O", 0.3152, 0.2821, 0.3184], ["O", 0.6184, 0.6892, 0.3137], ["Hf", 0.5466, 0.18, 0.0739], ["Al", 0.1888, 0.9373, 0.8279], ["Hf", 0.2416, 0.6162, 0.7772], ["O", 0.848, 0.1974, 0.858], ["Hf", 0.2473, 0.6131, 0.0974], ["O", 0.4396, 0.8948, 0.6168], ["O", 0.088, 0.5268, 0.7384], ["O", 0.8083, 0.0145, 0.0351], ["O", 0.6593, 0.5251, 0.6657], ["Al", 0.9202, 0.3112, 0.9504], ["Al", 0.9089, 0.3806, 0.4562], ["O", 0.8009, 0.8751, 0.8227], ["Al", 0.8353, 0.2342, 0.6896], ["O", 0.4458, 0.0503, 0.412], ["O", 0.2071, 0.1055, 0.4944], ["O", 0.8359, 0.0669, 0.6729], ["O", 0.682, 0.5312, 0.448], ["O", 0.4778, 0.369, 0.7129], ["O", 0.429, 0.1389, 0.6573], ["O", 0.7766, 0.7673, 0.5041], ["O", 0.3955, 0.0775, 0.1314], ["O", 0.4312, 0.5848, 0.8061], ["Al", 0.9425, 0.5096, 0.6939], ["Al", 0.7338, 0.5274, 0.2824], ["Al", 0.9398, 0.681, 0.1447], ["Al", 0.3924, 0.0066, 0.2758], ["O", 0.0588, 0.4236, 0.3926], ["O", 0.0717, 0.3323, 0.9279], ["Al", 0.4999, 0.033, 0.5562], ["Al", 0.4117, 0.4252, 0.8797], ["O", 0.6182, 0.9871, 0.7297], ["Al", 0.6911, 0.9714, 0.1452], ["O", 0.4586, 0.4422, 0.4958], ["Al", 0.1521, 0.9011, 0.1701], ["O", 0.2852, 0.5862, 0.5872], ["O", 0.2333, 0.9607, 0.2917], ["O", 0.0723, 0.1742, 0.2868], ["Al", 0.4637, 0.3361, 0.3413], ["Hf", 0.6225, 0.3669, 0.5779], ["O", 0.6568, 0.0176, 0.5019], ["Al", 0.6573, 0.1205, 0.3745], ["O", 0.0178, 0.8187, 0.1601], ["O", 0.4135, 0.6825, 0.3972], ["Hf", 0.7379, 0.0563, 0.8661], ["O", 0.0543, 0.5778, 0.1486], ["O", 0.2224, 0.0055, 0.6896], ["O", 0.8566, 0.6433, 0.7248], ["O", 0.8977, 0.522, 0.5411], ["Al", 0.2558, 0.1862, 0.9227], ["O", 0.8271, 0.3956, 0.3065], ["O", 0.7632, 0.8832, 0.2458], ["O", 0.9881, 0.2353, 0.4863], ["Al", 0.3499, 0.432, 0.6232], ["O", 0.8445, 0.6487, 0.2701], ["Al", 0.2867, 0.8774, 0.6314], ["Al", 0.7687, 0.6147, 0.575], ["O", 0.937, 0.2493, 0.1032], ["O", 0.6109, 0.0811, 0.2285], ["O", 0.3404, 0.4581, 0.0288], ["Hf", 0.7555, 0.9176, 0.6284], ["O", 0.2143, 0.2286, 0.0758], ["O", 0.4331, 0.6367, 0.135], ["O", 0.6739, 0.5206, 0.1345], ["O", 0.2214, 0.8326, 0.4994], ["Al", 0.7014, 0.4943, 0.9809]]}, "structure_after_r2scan": {"lattice_angstrom": [[11.586, -0.195, -0.02], [-0.195, 11.082, 0.318], [-0.02, 0.318, 10.529]], "sites_fractional": [["O", 0.4176, 0.8854, 0.2598], ["O", 0.2468, 0.3135, 0.5914], ["O", 0.7978, 0.3146, 0.5695], ["O", 0.7108, 0.3094, 0.0909], ["Al", 0.2592, 0.1517, 0.6527], ["O", 0.6837, 0.6187, 0.8999], ["O", 0.8114, 0.1613, 0.3252], ["Al", 0.2829, 0.6828, 0.4424], ["Al", 0.4976, 0.2053, 0.7813], ["Al", 0.5401, 0.571, 0.4035], ["O", 0.8687, 0.7543, 0.0071], ["Al", 0.1497, 0.9746, 0.4133], ["Al", 0.309, 0.3441, 0.1642], ["O", 0.2125, 0.1956, 0.8096], ["Al", 0.7655, 0.7756, 0.3386], ["O", 0.4535, 0.2787, 0.1911], ["Al", 0.9527, 0.1232, 0.3815], ["Al", 0.7992, 0.7257, 0.8621], ["Al", 0.072, 0.2135, 0.1037], ["Al", 0.5853, 0.6109, 0.7717], ["O", 0.199, 0.4476, 0.1904], ["O", 0.6396, 0.2179, 0.7138], ["O", 0.5738, 0.1115, 0.9122], ["O", 0.6031, 0.7512, 0.6837], ["Al", 0.5062, 0.855, 0.7329], ["Al", 0.1375, 0.3438, 0.8012], ["O", 0.5986, 0.2631, 0.4179], ["O", 0.2147, 0.787, 0.7568], ["O", 0.5132, 0.4773, 0.2739], ["O", 0.5642, 0.4195, 0.9696], ["O", 0.258, 0.8061, 0.1062], ["Al", 0.5248, 0.5219, 0.11], ["O", 0.9878, 0.3306, 0.729], ["Hf", 0.9326, 0.9379, 0.0125], ["Hf", 0.4088, 0.8924, 0.045], ["O", 0.0218, 0.9191, 0.8631], ["Al", 0.0968, 0.5216, 0.2782], ["Al", 0.5047, 0.7656, 0.2511], ["O", 0.4126, 0.2492, 0.9231], ["O", 0.4358, 0.8496, 0.8723], ["O", 0.1991, 0.6379, 0.3139], ["O", 0.2109, 0.6228, 0.9605], ["O", 0.0017, 0.9806, 0.4127], ["O", 0.281, 0.4239, 0.7975], ["O", 0.0561, 0.053, 0.0782], ["Al", 0.8228, 0.2812, 0.2015], ["Hf", 0.1622, 0.2809, 0.4214], ["O", 0.576, 0.8631, 0.1079], ["O", 0.2433, 0.9887, 0.963], ["O", 0.8456, 0.4353, 0.89], ["O", 0.3138, 0.3209, 0.3433], ["O", 0.6275, 0.7056, 0.3217], ["Hf", 0.5554, 0.2177, 0.0646], ["Al", 0.1667, 0.9214, 0.8337], ["Hf", 0.2372, 0.6068, 0.7838], ["O", 0.8564, 0.1797, 0.8321], ["Hf", 0.275, 0.6181, 0.1249], ["O", 0.4173, 0.8918, 0.6002], ["O", 0.0869, 0.5213, 0.7676], ["O", 0.7717, 0.0118, 0.0076], ["O", 0.6646, 0.522, 0.6704], ["Al", 0.9229, 0.2985, 0.9188], ["Al", 0.9132, 0.3876, 0.4694], ["O", 0.7713, 0.8778, 0.8003], ["Al", 0.8914, 0.2119, 0.6581], ["O", 0.4329, 0.0922, 0.4016], ["O", 0.199, 0.1106, 0.4906], ["O", 0.8215, 0.0612, 0.6366], ["O", 0.6911, 0.5236, 0.4409], ["O", 0.4762, 0.3634, 0.7229], ["O", 0.4159, 0.132, 0.6605], ["O", 0.7839, 0.7624, 0.5075], ["O", 0.4051, 0.0696, 0.0959], ["O", 0.4399, 0.5791, 0.8108], ["Al", 0.9376, 0.5021, 0.739], ["Al", 0.7568, 0.5316, 0.2824], ["Al", 0.9443, 0.7003, 0.1449], ["Al", 0.3749, 0.0319, 0.2674], ["O", 0.0587, 0.4305, 0.412], ["O", 0.0729, 0.3114, 0.9521], ["Al", 0.49, 0.0359, 0.548], ["Al", 0.4209, 0.4222, 0.8846], ["O", 0.5952, 0.9851, 0.698], ["Al", 0.6858, 0.9655, 0.1418], ["O", 0.4715, 0.4371, 0.4991], ["Al", 0.1589, 0.9299, 0.1269], ["O", 0.2905, 0.5824, 0.5853], ["O", 0.22, 0.9976, 0.2639], ["O", 0.0583, 0.2084, 0.2797], ["Al", 0.4693, 0.3324, 0.3525], ["Hf", 0.6319, 0.3602, 0.5878], ["O", 0.6343, 0.0036, 0.4713], ["Al", 0.6599, 0.1282, 0.3619], ["O", 0.0282, 0.8368, 0.1458], ["O", 0.4272, 0.6765, 0.3906], ["Hf", 0.7199, 0.0646, 0.8238], ["O", 0.0181, 0.5726, 0.1512], ["O", 0.215, 0.9987, 0.694], ["O", 0.8607, 0.6485, 0.7373], ["O", 0.9023, 0.516, 0.5671], ["Al", 0.2848, 0.1515, 0.9627], ["O", 0.8436, 0.402, 0.3071], ["O", 0.7845, 0.9076, 0.2492], ["O", 0.979, 0.2262, 0.5075], ["Al", 0.3556, 0.4307, 0.6245], ["O", 0.8495, 0.6645, 0.2771], ["Al", 0.2701, 0.8744, 0.6254], ["Al", 0.7829, 0.6091, 0.5855], ["O", 0.9188, 0.246, 0.0866], ["O", 0.6232, 0.0966, 0.2018], ["O", 0.3763, 0.4646, 0.0544], ["Hf", 0.7352, 0.9075, 0.6062], ["O", 0.2305, 0.2248, 0.0942], ["O", 0.4508, 0.6685, 0.1257], ["O", 0.6881, 0.5351, 0.1323], ["O", 0.2167, 0.832, 0.4792], ["Al", 0.7174, 0.4666, 0.9833]]}, "run_times": ["r²SCAN and HSE06 on the channel's crystal in our DFT code (4 atoms): 11 s on 16 vCPUs (Intel Xeon).", "melt and quench of the insulator on the channel with PET-MAD, 10 runs (294 atoms): 1,161 to 2,501 s each on 16 vCPUs (AMD EPYC).", "r²SCAN relaxation of the stack in our DFT code, 10 runs (384 atoms): 288 to 586 s each on 16 vCPUs (AMD EPYC, Intel Xeon).", "melt, quench and vibrations of the glass with PET-MAD, on its energy's gradient, 6 runs (117 atoms): 4,605 to 6,360 s each on 4 vCPUs (AMD EPYC).", "r²SCAN relaxation of the glass in our DFT code, 6 runs (117 atoms): 74 to 332 s each on 16 vCPUs (AMD EPYC).", "levels of the glass in our DFT code, once with HSE06 and twice with dielectric-dependent PBE0, 6 runs (117 atoms): 200 to 386 s each on 16 vCPUs (AMD EPYC)."]}